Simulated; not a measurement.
{"formula": "GdYbAgS3", "space_group": "C2/m", "property": "magnetic ground state among collinear orders", "method": {"name": "r²SCAN", "program": "dft", "known_error": "On compounds whose moments are Gd's in our tests, it told rightly whether a magnet has a net moment or is an antiferromagnet in 74 of 88, and gave a net moment to 14 of the 68 antiferromagnets. Its competing phases and elements may have used any of our builds. Put on one zero, their energies agreed within 0.13 meV per atom in nine of ten, but about one magnetic run in fifty ended in another state."}, "notes": ["The moments are spins alone, and a site's is that within a sphere whose radius is about 0.4 of its atom's shortest bond.", "The values with spin–orbit coupling rest on a further run, with no atom moved and the spins started along c. All the others leave it out.", "r²SCAN binds trivalent Yb too weakly, by about 0.6 eV for each Yb atom beyond its usual error, and divalent YbCl₂ by 0.4, in our tests against measurement.", "r²SCAN can choose the wrong magnetic order in a metal."], "caution": "Some of these results are doubtful; see the notes after them.", "structure": {"cell": {"a": 17.256, "b": 3.851, "c": 8.134, "beta": 104.02}, "sites": [["Ag", "4i", 0.0261, 0, 0.7149], ["Gd", "4i", 0.3347, 0, 0.4078], ["Yb", "4i", 0.3677, 0, 0.9285], ["S", "2a", 0, 0, 0], ["S", "2d", 0, 0.5, 0.5], ["S", "4i", 0.1704, 0, 0.3452], ["S", "4i", 0.1822, 0, 0.8438]], "relaxed_in": "r²SCAN", "starting_structure": "a calculated one from the Open Quantum Materials Database"}, "values": {"magnetic_order": "antiferromagnetic", "kind_of_order_is_decided_in_this_method": false, "net_moment_μB_per_formula_unit": 0.0, "site_moments_μB": {"Gd": [6.97, -6.97], "Yb": [0.06, -0.06]}, "with_spin_orbit": {"sizes_of_spin_moments_μB": {"Gd": 6.95}}, "without_it_on_the_same_k_points": {"sizes_of_spin_moments_μB": {"Gd": 6.97}}, "list_of_orders": [{"order": "the ground state's order (spins opposed in all of the Gd–Gd pairs at 4.08 Å, all at 5.54 Å, all at 6.80 Å and none at 6.85 Å)", "energy_meV_per_magnetic_atom": -2.8}, {"order": "spins opposed in all of the Gd–Gd pairs at 4.08 Å, all at 5.54 Å, all at 6.80 Å and all at 6.85 Å", "energy_meV_per_magnetic_atom": -2.2}, {"order": "spins opposed in all of the Gd–Gd pairs at 4.08 Å, none at 5.54 Å, all at 6.80 Å and all at 6.85 Å", "energy_meV_per_magnetic_atom": -1.4}, {"order": "spins opposed in none of the Gd–Gd pairs at 4.08 Å, none at 5.54 Å, none at 6.80 Å and all at 6.85 Å", "energy_meV_per_magnetic_atom": -0.7}, {"order": "parallel spins", "energy_meV_per_magnetic_atom": 0}]}, "ground_state": {"method": "r²SCAN", "program": "dft", "energy_above_hull_meV_per_atom": 96}, "notes_on_the_results": {"notes": ["By their coarse meshes of k-points, the list's energies can be several meV off.", "The magnetic order is undecided, since the lowest states are too close to rank with confidence. One of them has a net moment of 7.1 μB per formula unit, and the values are for another. Spins are parallel out to 3.85 Å, and opposed in all of the Gd–Gd pairs at 4.08 Å and in all at 5.54 Å. The spins form (001) layers 1.5 to 6.4 Å apart, two up and two down. The pairs that S bridges at over 140° are Gd–S–Gd at 5.54 Å (180°), all opposed.", "This is the lowest state found from ten collinear starts. The list's distances and energies, per Gd, are from rougher runs with fewer k-points, on the structure relaxed from parallel spins. With the full k-points, and relaxed only where that promised a gain, this state lies 2.6 meV per Gd below parallel spins. Relaxing this order promised next to no gain, so its structure is the one to which the parallel start relaxed. The list leaves out further states, from −0.5 up.", "r²SCAN puts ytterbium's filled 4f states too high, which often closes a gap. In that functional the crystal's electrons nearly fill whole bands, so the real one may well be a semiconductor.", "Spin–orbit coupling takes the ground state's density of states at the Fermi level from 0.41 to 0.18 per eV per atom."]}}